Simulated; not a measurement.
{"formula": "KPuSe2", "space_group": "R-3m", "property": "magnetic ground state among collinear orders", "method": {"name": "r²SCAN+rVV10", "program": "dft", "known_error": "On compounds of Ce, Yb and the actinides in our tests, it told rightly whether a magnet has a net moment or is an antiferromagnet in 29 of 41, and gave moments to 30 of 43 that have no magnetic order."}, "notes": ["The moments are spins alone, and a site's is that within a sphere whose radius is about 0.4 of its atom's shortest bond.", "The values with spin–orbit coupling rest on a further run, with no atom moved and the spins started along c. All the others leave it out. A small change in an actinide's spin doesn't show that the coupling matters little.", "A partly filled 5f shell has several states in r²SCAN, and a calculation can end in one that is up to 0.1 eV per atom above the lowest, with another gap and another ranking of the magnetic orders.", "The moments on plutonium are the spins alone, without the orbital moment, which opposes the spin and is usually as large or larger. The real moments on plutonium, and their order, may be quite different, or they may vanish. With five 5f electrons plutonium's real moment is about 1 μB at most, and with six it is zero, so a larger spin here doesn't mean a larger real moment.", "r²SCAN puts the filled 5f levels of plutonium too high and the empty ones too low, so the real gap may be much wider than r²SCAN's."], "caution": "Some of these results are doubtful; see the notes after them.", "structure": {"cell": {"a": 4.303, "c": 22.486}, "sites": [["K", "3a", 0, 0, 0], ["Pu", "3b", 0, 0, 0.5], ["Se", "6c", 0, 0, 0.2367]], "relaxed_in": "r²SCAN+rVV10", "starting_structure": "a calculated one from the Alexandria database"}, "values": {"magnetic_order": "ferromagnetic", "kind_of_order_is_decided_in_this_method": false, "net_moment_μB_per_formula_unit": 5.0, "magnetisation_T": 0.48, "site_moments_μB": {"Pu": 4.83, "Se": -0.07}, "with_spin_orbit": {"sizes_of_spin_moments_μB": {"Pu": 4.66}, "net_spin_moment_μB_per_formula_unit": 4.85}, "without_it_on_the_same_k_points": {"sizes_of_spin_moments_μB": {"Pu": 4.83}, "net_spin_moment_μB_per_formula_unit": 5.0}, "list_of_orders_from_another_structure_or_filling": [{"order": "spins opposed in none of the Pu–Pu pairs at 4.29 Å and all at 7.89 Å", "energy_meV_per_magnetic_atom": -0.7}, {"order": "parallel spins", "energy_meV_per_magnetic_atom": 0}, {"order": "spins opposed in all of the Pu–Pu pairs at 4.29 Å and none at 7.89 Å", "energy_meV_per_magnetic_atom": 11.5}, {"order": "spins opposed in all of the Pu–Pu pairs at 4.29 Å and all at 7.89 Å", "energy_meV_per_magnetic_atom": 11.6}]}, "ground_state": {"method": "r²SCAN+rVV10", "program": "dft", "energy_above_hull_meV_per_atom": 0}, "notes_on_the_results": {"notes": ["By their coarse meshes of k-points, the list's energies can be several meV off.", "The runs in the list of orders had another structure, spin state or filling of the orbitals than the ground state, so their energies don't measure the coupling of its spins.", "The magnetic order is undecided, since the lowest states are too close to rank with confidence. One of them has opposed spins and no net moment, and the values are for another.", "This is the lowest state found from 14 collinear starts. The list's distances and energies, per Pu, are from rougher runs with fewer k-points, on one structure close to the final one. With the two compared states relaxed and with the full k-points, the best other state lies within 0.1 meV per Pu of it. In the rougher runs, an opposed order at −0.7 meV per Pu has a gap in r²SCAN+rVV10 that is 0.05 eV wider than parallel spins'. The list leaves out further states, from +14.7 up.", "Parallel spins gain 196 meV per Pu on leaving the crystal's symmetry, under which the electrons share a degenerate level's orbitals equally. That comes from filling some of those orbitals rather than others, together with the distortion, and mostly from the filling if the atoms hardly move.", "Spin–orbit coupling, which the search of orders leaves out, splits an f shell's levels by itself, so the real crystal may gain nothing by distorting.", "A distortion to a lower symmetry strains the crystal by up to 0.8%, which is averaged out in the structure that is given."]}}